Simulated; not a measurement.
{"formula": "Pt3Si", "space_group": "Pnma", "property": "surface energy and work function", "of": {"face": "(1 0 0)", "termination": "2 Pt, with Si at 0.53 Å, 2 Pt at 1.02 Å and Si at 1.52 Å beneath it as cut"}, "method": {"name": "r²SCAN on a slab", "program": "dft", "known_error": "In our r²SCAN tests, work functions were 0.2 eV too low on average and up to 0.7 (37 faces of 16 crystals), and five elements' mean surface energies within 21% of measurement; compounds' are untested."}, "notes": ["The surface stress is rough: in our test on one face of a metal, it went from 0.8 to 1.9 N/m with the mesh and the thickness.", "The cut breaks 38.1 Pt–Pt (2.80 to 2.97 Å) and 14.3 Pt–Si (2.35 to 2.65 Å) bonds per nm², for the two new faces together.", "The slab is bare and stoichiometric. A learned potential (PET-OMat) chose its cut and starting positions, from which r²SCAN relaxed it. A reconstruction may have been missed, and no other thickness was tried.", "The values leave out spin–orbit coupling."], "values": {"surface_energy_J_per_m2": 1.76, "work_function_eV": 5.04, "tensile_surface_stress_averaged_over_directions_N_per_m": 0.3, "outer_atoms_move_out_from_slab_middle_A": {"Pt": -0.24}}, "structure": {"cell": {"a": 5.656, "b": 7.574, "c": 5.54}, "sites": [["Pt", "4c", 0.0043, 0.25, 0.0796], ["Pt", "8d", 0.1807, 0.0482, 0.6867], ["Si", "4c", 0.4127, 0.25, -0.0023]], "relaxed_in": "r²SCAN", "starting_structure": "a calculated one from the Materials Project", "slab": {"atoms": 32, "thickness_A": 11.3, "surface_cell": {"a": 5.54, "b": 7.57, "gamma": 90.0}}}, "ground_state": {"method": "r²SCAN", "program": "dft", "energy_above_hull_meV_per_atom": 72, "magnetic_order": "none"}, "run_times": {"this_property": ["The learned potential PET-OMat, first guess at the structure, which DFT may not use (16 atoms): 9 s on 4 vCPUs (AMD EPYC).", "The learned potential PET-OMat, screening and relaxations of candidate slabs, 3 runs (at most 112 atoms): from 80 s (1 face) to 6.1 min (14 faces) on 16 vCPUs (AMD EPYC), summing to 9.4 min.", "r²SCAN relaxation in a fixed cell, 4 runs (cell with vacuum): from 42 s (32 atoms, 49 k-points, 6 steps) to 90 s (48 atoms, 28 k-points, 7 steps) on 16 vCPUs (AMD EPYC), summing to 4.9 min.", "r²SCAN single point, 7 runs: from 24 s (16 atoms, 960 k-points) to 87 s (32 atoms, 80 k-points, cell with vacuum) on 16 vCPUs (AMD EPYC), summing to 5.3 min.", "Together these used 5.3 vCPU-hours.", "These runs were for 4 cuts of its faces together."]}}